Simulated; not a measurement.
{"formula": "SrBi2Ta2O9", "space_group": "Cmc2_1", "property": "a dopant's or impurity's charge states, levels and formation energy", "of": {"defect": "Gd on Ta's site"}, "series": ["Guests on Ta's site in SrBi2Ta2O9 (Cmc2_1)", "Gd on Ta's site in different crystals"], "results": {"r²SCAN": {"method": {"name": "r²SCAN supercell at one k-point, searched from several starting structures in PBEsol, corrected for its size, and set against HSE06's band edges, with the energies of the states that are stable or nearly so from a larger supercell of 252 atoms, with the 4f electrons of Gd held in the core, as many as Gd³⁺ has", "program": "VASP 6.6.1 for the supercells and the alignment of the band edges, and our DFT code for the host's permittivities, gap in HSE06 and competing phases, with our own scripts for the search, the relaxations and the size correction", "known_error": "As it's run here, against 16 measured levels of s and p elements on a site (12 in Si or Ge), this method was 0.09 eV off on average, or 7% of the gap (34% at worst), where guessing mid-gap is 31% off. That passed our mark. It gave no value for 2 more. The tests of the method as it's run here weren't blind: the calculation, and our rules for which values count, were refined after results on those cases had been seen, though nothing was fitted to them. Any level at which the 4f shell of Gd gains or loses an electron is missing, and so is any charge that needs one. Formation energies were checked only for 8 interstitial 3d metals in Si, and were 0.43 eV (16%) from measured ones on average, and mostly too low.", "formation_energies": "They are VASP's, all raised by 0.39 eV, which is our DFT code's difference from it on single points at a charge of −2, each with its own elements. That is because VASP's PAW files here are lighter. At a charge of 0 the shifted energy still lies about 0.10 eV above our DFT code's. The codes' difference can change with the guest's valence and bonds, so at another charge most of that shift may not apply."}, "values": {"host_band_gap_in_HSE06_eV": 3.77, "stable_charges": [0, -2], "further_charges_may_be_stable": true, "transition_levels": [{"charges": "0/-2", "above_valence_band_eV": 1.13, "below_conduction_band_eV": 2.63}], "formation_energy_with_fermi_level_at_valence_band_top_eV": {"0": 3.15, "-2": 5.42}, "formation_energy_with_fermi_level_in_mid_gap_eV": 1.65, "growth_for_these_energies": {"favours_the_defect": "most", "chemical_potentials_from_elements_at_0_K_eV": {"Gd": -8.02, "Ta": -8.93}, "in_equilibrium_with": ["O₂ gas at 1000 K and 1 bar", "solid Bi₂O₃ from the Materials Project", "solid Gd₃Bi₅O₁₂ (structure by analogy)", "solid Sr₂Ta₂O₇ from the Materials Project"]}}, "bader_charges": {"method": "Bader's partition of r²SCAN's density in our DFT code, on VASP's structures and spins, in units of e. They are usually much smaller than formal charges.", "by_the_cell's_charge": {"0": {"guest": 2.2, "atom_that_it_replaces": 3.02, "nearest_neighbours": [{"element": "O", "count": 6, "mean_charge": -1.23, "in_the_perfect_crystal": -1.32}]}, "−2": {"guest": 2.18, "atom_that_it_replaces": 3.02, "nearest_neighbours": [{"element": "O", "count": 6, "mean_charge": -1.33, "in_the_perfect_crystal": -1.32}]}}}, "second_code": {"method": "Our DFT code repeated the stable states in r²SCAN as single points on VASP's structures and spins, with its own PAW files and its own energies of the elements. It then searched each for a lower electronic state, with the spin free and the atoms held. The structures, the band edges, any change in a larger supercell and any hydrogen-like estimate are taken from the first calculation, so those aren't checked.", "levels_above_valence_band": {"(0/−2)": {"VASP_eV": 1.13, "dft_eV": 1.18, "difference_as_percent_of_the_gap": 1.3}}, "formation_energy_from_the_elements_in_mid_gap": {"dft_eV": 2.56, "difference_as_percent": 18.0}, "search_by_charge": {"0": "It found no state more than 0.05 eV lower.", "−2": "It found no state more than 0.05 eV lower."}}}, "HSE06": {"method": {"name": "HSE06 supercell at one k-point, with the atoms relaxed from where r²SCAN left them after a search in PBEsol, and corrected for its size, with r²SCAN's changes of energy in a larger supercell of 252 atoms, with the 4f electrons of Gd held in the core, as many as Gd³⁺ has", "program": "Our DFT code, after the semilocal runs in VASP 6.6.1, with our own scripts for the search, the relaxations and the size correction", "known_error": "As it's run here, against 18 measured levels of s and p elements on a site (13 in Si or Ge), this method was 0.08 eV off on average, or 9% of the gap (36% at worst), and mostly too high, where guessing mid-gap is 32% off. That passed our mark. The tests of the method as it's run here weren't blind: the calculation, and our rules for which values count, were refined after results on those cases had been seen, though nothing was fitted to them. Any level at which the 4f shell of Gd gains or loses an electron is missing, and so is any charge that needs one."}, "values": {"host_band_gap_eV": 3.76, "stable_charges": [0, -2], "further_charges_may_be_stable": true, "transition_levels": [{"charges": "0/-2", "above_valence_band_eV": 1.23, "below_conduction_band_eV": 2.53}]}}, "DD-RSH-CAM": {"method": {"name": "DD-RSH-CAM supercell at one k-point, with the atoms relaxed from where r²SCAN left them after a search in PBEsol, and corrected for its size, with r²SCAN's changes of energy in a larger supercell of 252 atoms, with the 4f electrons of Gd held in the core, as many as Gd³⁺ has", "program": "Our DFT code, after the semilocal runs in VASP 6.6.1, with our own scripts for the search, the relaxations and the size correction", "known_error": "As it's run here, against 16 measured levels of s and p elements on a site (13 in Si or Ge), this method was 0.10 eV off on average, or 10% of the gap (42% at worst), and mostly too high, where guessing mid-gap is 31% off. That passed our mark. It gave no value for 2 more. The tests of the method as it's run here weren't blind: the calculation, and our rules for which values count, were refined after results on those cases had been seen, though nothing was fitted to them. Any level at which the 4f shell of Gd gains or loses an electron is missing, and so is any charge that needs one."}, "values": {"stable_charges": null, "transition_levels": null}}}, "formation_energy_from_the_elements_in_mid_gap": {"about": "The guest comes from its element at 0 K, and any atom that it replaces returns to its own, so no compound limits their chemical potentials. The Fermi level is in the middle of HSE06's gap, and each method has its own lowest charge there. The elements have r²SCAN's structures and magnetic orders in each method, but for weak moments and moves worth under 0.05 eV, and any change that r²SCAN found in a larger supercell is added in each. Unless it's noted otherwise, the r²SCAN and rev-vdW-DF2 values are VASP's, shifted by our DFT code's difference from it on single points in r²SCAN. The HSE06 value comes from the same code and supercells as its levels, with no dispersion forces. The rev-vdW-DF2 value comes from single points in VASP on r²SCAN's structures and spins, at each charge within 0.5 eV of the lowest in r²SCAN. HSE06's and rev-vdW-DF2's formation energies haven't been checked against measurements. HSE06's value rests on elemental Ta, and a hybrid is poorly suited to a metal with partly filled d bands. The shift of VASP's values is 0.39 eV upwards. The 4f electrons of Gd are held in the core, in the metal too, which may move all these values alike by some tenths of an eV.", "r²SCAN": {"program": "VASP, shifted towards our DFT code", "charge": -2, "energy_eV": 2.56}, "HSE06": {"program": "our DFT code", "charge": -2, "energy_eV": 2.57, "by_charge_with_fermi_level_at_valence_band_top_eV": {"0": 3.87, "−2": 6.33}}, "rev-vdW-DF2": {"program": "VASP, shifted towards our DFT code", "charge": -2, "energy_eV": 2.46}, "agreement": {"on_the_sign": "they agree", "spread_eV": 0.11, "spread_as_percent_of_the_mean_size": 4}}, "explaining_quantities": {"about": "These are for the first supercell, and the charges that came out stable, except those whose energy is only an estimate. Each functional relaxes from the last one's structure, and stops once it's predicted to gain under 8 meV more (16 in r²SCAN, after its first step), so distances may be a few hundredths of an Å off its own minimum, or still the last one's. One k-point can split bonds that should be equal, by as much as 6% for a soft centre in a narrow gap, and so a splitting of that size doesn't show a real distortion. A guest's move off its site may be false too. Orbitals are Kohn–Sham ones at the supercell's one k-point, which misses the band edges, and count from that functional's own valence-band top with no correction for the cell's charge, so they aren't transition levels. The nearest atoms needn't all be bonded.", "host_band_edges_on_r²SCAN's_structure_with_the_mean_potentials_aligned": {"r²SCAN": {"valence_band_top_eV": 0.0, "conduction_band_bottom_eV": 2.92}, "HSE06": {"valence_band_top_eV": -0.57, "conduction_band_bottom_eV": 3.2}}, "host_static_permittivity_in_r²SCAN_principal_values": [65.8, 75.7, 85.4], "r²SCAN": {"moments_and_shares": "within VASP's atomic spheres", "nearest_atoms_of_the_replaced_atom_Å": {"O": [1.89, 1.95, 1.96, 2.01, 2.03, 2.12]}, "by_charge": {"0": {"nearest_atoms_Å": {"O": [2.16, 2.22, 2.23, 2.23, 2.49]}, "guest_off_its_site_Å": 0.29, "largest_move_of_a_host_atom_Å": 0.86, "the_cell's_moment_μB": 0, "highest_filled_orbital": {"eV": 0.14, "percent_on_the_guest": 2}, "lowest_empty_orbital": {"eV": 3.37, "percent_on_the_guest": 0}}, "-2": {"nearest_atoms_Å": {"O": [2.16, 2.19, 2.21, 2.24, 2.41]}, "guest_off_its_site_Å": 0.14, "largest_move_of_a_host_atom_Å": 0.41, "the_cell's_moment_μB": 0, "highest_filled_orbital": {"eV": 0.04, "percent_on_the_guest": 1}, "lowest_empty_orbital": {"eV": 3.29, "percent_on_the_guest": 0}}}}, "HSE06": {"moments_and_shares": "Hirshfeld's and Voronoi's, in our DFT code", "nearest_atoms_of_the_replaced_atom_Å": {"O": [1.88, 1.94, 1.95, 2.01, 2.04, 2.09]}, "by_charge": {"0": {"nearest_atoms_Å": {"O": [2.18, 2.23, 2.24, 2.24, 2.5]}, "guest_off_its_site_Å": 0.32, "largest_move_of_a_host_atom_Å": 0.88, "the_cell's_moment_μB": 0, "highest_filled_orbital": {"eV": 0.1, "percent_on_the_guest": 1}, "lowest_empty_orbital": {"eV": 4.27, "percent_on_the_guest": 0}}, "-2": {"nearest_atoms_Å": {"O": [2.16, 2.18, 2.2, 2.23, 2.26, 2.4]}, "guest_off_its_site_Å": 0.16, "largest_move_of_a_host_atom_Å": 0.44, "the_cell's_moment_μB": 0, "highest_filled_orbital": {"eV": 0.03, "percent_on_the_guest": 0}, "lowest_empty_orbital": {"eV": 4.18, "percent_on_the_guest": 0}}}}}, "structure": {"host": {"relaxed_in": "r²SCAN", "relaxed_by": "our DFT code", "cell": {"a": 25.143, "b": 5.553, "c": 5.558}, "sites": [["Sr", "4a", 0, 0.2478, 0], ["Bi", "8b", 0.1999, 0.2819, 0.0875], ["Ta", "8b", 0.0833, 0.2521, 0.4973], ["O", "4a", 0, 0.2068, 0.4833], ["O", "8b", 0.0675, 0.4914, 0.7453], ["O", "8b", 0.0836, 0.0127, 0.2263], ["O", "8b", 0.1567, 0.317, 0.4776], ["O", "8b", 0.2503, 0.0204, 0.2961]], "starting_structure": "a measured one from the Crystallography Open Database"}, "defect_in_r²SCAN": {"supercell_vectors_Å": [[0.0, 0.0, -11.117], [0.0, 11.105, -5.558], [12.571, -2.776, 0.0]], "the_16_nearest_atoms_from_the_guest_by_charge_Å": {"0": [["O", -0.26, -1.82, 1.14], ["O", -0.8, 1.36, 1.5], ["O", -0.66, 1.54, -1.46], ["O", -0.21, -1.32, -1.78], ["O", 2.16, 0.31, 0.46], ["O", -2.47, -0.31, -0.12], ["Sr", -2.32, -0.04, -2.72], ["Sr", -2.36, 2.7, 0.03], ["O", 3.3, 0.92, 1.13], ["Sr", -2.35, -2.81, 0.02], ["Sr", -2.39, -0.03, 2.78], ["Bi", 2.8, 0.14, -2.53], ["Ta", -0.24, 2.7, 2.75], ["Bi", 2.69, 2.87, 0.1], ["Ta", -0.27, -2.84, 2.73], ["Ta", -0.26, 2.75, -2.86]], "-2": [["O", 2.11, 0.44, -0.09], ["O", -0.12, -1.83, 1.16], ["O", -0.72, 1.4, 1.52], ["O", -0.07, -1.27, -1.82], ["O", -0.65, 1.58, -1.45], ["O", -2.38, -0.34, -0.12], ["Sr", -2.21, -0.02, -2.72], ["Sr", -2.26, 2.76, 0.05], ["Sr", -2.22, -2.82, 0.05], ["Bi", 2.84, 0.18, -2.23], ["Sr", -2.26, -0.02, 2.83], ["Bi", 2.86, 2.52, 0.41], ["Ta", -0.13, 2.74, 2.76], ["Ta", -0.12, 2.76, -2.82], ["O", 1.71, 2.38, 2.65], ["Ta", -0.12, -2.83, 2.76]]}}}, "notes": {"on all the methods": ["Charges from 0 to −2 were calculated, in a supercell of 112 atoms whose images lie 11.1 Å apart. There, at one mean-value k-point, away from Γ, VASP relaxed 73 defect structures with PBEsol, and then, with r²SCAN, the best at each charge that the defect held. A relaxation stops, often at its first step in the second functional, once it is predicted to gain under 4 meV more in the first or 8 meV in the second (16 after its first step), and that gain is counted. One that runs out of steps may have up to 50 meV left. The size correction (after Kumagai and Oba) uses a static permittivity of 66 to 85 by axis. Of the structures in PBEsol, 28 began from random distortions, at charges of 0, −1 and −2, and three of these came to no usable end. Where PBEsol left other forms near the best there, the lowest few were relaxed in r²SCAN too. Last, at 0, 16 in PBEsol began with two of the host's O atoms joined, which led to a lower state at a charge of 0. That stage, with its finds carried to nearby charges, lowered the first supercell's own state by 0.26 eV at 0.", "Every value leaves out spin–orbit coupling, which in r²SCAN narrows the host's gap by 0.02 eV (1%).", "The host was relaxed with its symmetry kept. On a coarser k-mesh that both codes took, VASP's gap with the supercell's PAW files differs from our DFT code's in HSE06 by −0.061 eV (−1.6%), and in DD-RSH-CAM by −0.062 eV (−1.4%). The conduction-band bottom is set by our DFT code's gap, so depths below it from VASP's cells would change by as much against VASP's own.", "DD-RSH-CAM's share of exact exchange comes from the electronic permittivity in r²SCAN, and wasn't made self-consistent. Fitted to the screening in the random-phase approximation on r²SCAN's bands, its inverse range is 1.40 Å⁻¹.", "The search can still miss a lower structure. In 91 settled defects of a random sample, twelve further random starting structures at each charge that they held lowered the least energy at some Fermi level by over 0.1 eV in 11, in r²SCAN's first supercell. The median of those falls was 0.4 eV (17% of the gap), and the largest 1.9 eV. Counting unstable charges too, 27 of 424 states fell by over 0.1 eV. This record's values include no such further random structures.", "At a charge of 0, the search's last stage replaced its earlier state, for a gain of under 0.5 eV. That earlier state could still be the lower in a larger supercell or a hybrid.", "To scale any error here, 0.1 eV is 2.7% of this crystal's gap in HSE06. The tests and other runs of ours that the methods' notes cite mostly used earlier builds of the programs."], "on r²SCAN": ["Aligned by the mean electrostatic potential, HSE06's valence-band top lies 0.57 eV below r²SCAN's, and its conduction-band bottom 0.28 eV above r²SCAN's, whose gap is 2.92 eV with the supercell's settings. Unless it is said below, a deep level stays put while those edges move, so its depth changes by that edge's shift.", "With r²SCAN, VASP also relaxed the states that are stable or nearly so in a larger supercell, of 252 atoms whose images lie 15.1 Å apart, and corrected them likewise. That changed their energies by −0.05 eV at 0, −0.02 eV at −1, −0.07 eV at −1 with the hole trapped and +0.02 eV at −2. The results include those changes, while the structures and the relaxation that follows a capture are the first cell's. Any other charge takes the change of the nearest one that was repeated without a trapped carrier. Counting from the valence-band top, the first cell alone gave (0/−2) at 1.10 eV.", "The level (0/−2) takes more than one electron at once (negative U), and there the charge −1 lies 0.21 eV higher with its hole self-trapped (and its self-interaction taken out).", "At a charge of −2, it has 6 O at 2.16 to 2.41 Å, where Ta had 6 O at 1.88 to 2.11 Å. At a charge of 0, it has 6 O at 2.16 to 2.49 Å, where Ta had 6 O at 1.88 to 2.11 Å, and lies 0.3 Å off the site, and 2 O atoms have moved 0.9 Å off their sites, and two O have formed a bond of 1.45 Å.", "The following capture's numbers are only for information, and aren't settled, since one of its two states is never stable. At a charge of −1 the defect can capture an electron from the conduction-band bottom, which frees 2.85 eV. The atoms then move, by 4.2 amu^½ Å in mass-weighted distance, and give 1.34 eV to phonons, so the emission peaks at 1.51 eV. Of that relaxation, 0.30 eV is the correction for the cell's size, mostly for the ions' polarisation beyond it. The motion and its forces are only those within the cell. By the forces that set off that motion, the phonons' mean energy is 56 meV, and so the Huang–Rhys factor is 24. That makes the band 0.64 eV wide at half its height in the cold, and 0.72 eV at 300 K. The two states' parabolas cross 0.42 eV up, which is the classical barrier to capture without light. Any error in HSE06's gap passes into these energies. This capture is at the level (−1/−2), 0.92 eV above the valence-band top and 2.85 eV below the conduction-band bottom. That isn't among the levels above, since the state at a charge of −1 misses being stable by 0.21 eV where it comes nearest. In that state the hole traps itself. 60% of its orbital is on one O, with 22% on another O nearby. The first O's 2 bonds to Ta, of 2.04 to 2.23 Å, change by between −0.03 and +0.23 Å, and its 4 bonds to Sr, of 2.47 to 3.10 Å, change by between −0.04 and +0.10 Å. Farther out, one O at 2.76 Å moves most, by 0.25 Å.", "The 4f electrons of Gd are held in the core, so any band edge, level or trapping that they would bring is left out. No run was made at a positive charge, since the search stops where PBEsol shows no level of the defect's own for more holes, so such a state isn't ruled out.", "With the Fermi level at the valence-band top, the formation energy is 4.50 eV at a charge of −1. By these runs that charge is never stable.", "O₂ is taken as no richer than at 1000 K and 1 bar, and all else is at 0 K. With the Fermi level less than 1.06 eV below the conduction-band bottom its energy is below zero, so it would form until it had pushed the Fermi level back.", "The supercell's shape and volume were held, and the strain around this Gd reaches its images, so the formation energies may be too high or too low.", "In such a compound of Bi and Ta, HSE06's gap may be too wide as well as too narrow, and the levels' depths err with it. The edges' error also passes into the formation energies of charged states, and of those with a shallow or localised carrier.", "The chemical potentials rest on energies at 0 K in r²SCAN, by our DFT code, of the elements, the host and any competing phases, each relaxed within its symmetry and searched for lower magnetic states in small cells. Those phases were picked from lists of known and predicted crystals by earlier calculations and learned potentials' estimates, so one may have been missed. Unmeasured cells that seem to be only the host with a little of the guest weren't counted.", "The potentials depend on a compound of which our lists have no measured structure. If it isn't really so stable, the defect would usually cost less.", "In our DFT code's runs too the 4f electrons of Gd were held in the core, which can put a potential that is counted from the metal some tenths of an eV off.", "Between the charges 0 and −2 this Gd's Bader charge changes by only 0.02 e, so the carriers that make that difference probably lie mostly on the host's atoms.", "This Gd has no valence electron left to give once the defect's charge is −2, so at 0 the further holes are on the host's atoms.", "Only the nearest neighbours are listed, so longer bonds may be left out."], "on HSE06": ["Our DFT code then relaxed the perfect cell and four of the defect's structures in HSE06, on the same lattice. The perfect cell's atoms moved by up to 0.07 Å, which gained 0.29 eV, and the defect's structures were given the same moves beforehand. The valence-band top and the gap of 3.76 eV are HSE06's by our DFT code for the crystal's own cell, whose atoms were relaxed likewise, but on a k-mesh and with its symmetry kept. That narrowed the gap by 0.01 eV.", "At each structure's end our DFT code searched for a lower electronic state, with the net spin free. The atoms were held in that search, so it can miss a state that is lower only once they have moved. For the states that count it found none more than 0.03 eV lower.", "With r²SCAN, VASP also relaxed the states that are stable or nearly so in a larger supercell, of 252 atoms whose images lie 15.1 Å apart, and corrected them likewise. That changed their energies by −0.05 eV at 0, −0.07 eV at −1 and +0.02 eV at −2. HSE06 wasn't run in that cell, and its energies at those charges are given the same changes. Any other charge takes the change of the nearest one that was repeated without a trapped carrier. Where its own hole is spread and not trapped, that state takes the change of the one without it.", "As the Fermi level rises through the gap, the defect's charge goes from 0 to −2. (0/−2) lies 1.23 eV above the valence-band top and 2.53 eV below the conduction-band bottom. It takes more than one electron at once (negative U), and there the charge −1 lies 0.39 eV higher. No positive state was found to be stable in the gap.", "Counting from the valence-band top, the study from r²SCAN's energies, in HSE06's gap of 3.77 eV on r²SCAN's structure, has (0/−2) at 1.13 eV.", "At a charge of −2, it has 6 O at 2.16 to 2.40 Å, where Ta had 6 O at 1.87 to 2.09 Å.", "The defect's own relaxation in HSE06 gained 0.10 eV at 0, 0.06 eV at −1 and 0.03 eV at −2.", "The following capture's numbers are only for information, and aren't settled, since one of its two states isn't counted as stable. At a charge of 0 the defect can capture an electron from the conduction-band bottom, which frees 2.14 eV. Its luminescence isn't settled, since with the atoms held the charge of −1 didn't stay on the defect, so these numbers are only for information. The atoms then move, by 12.4 amu^½ Å in mass-weighted distance, and give 2.71 eV to phonons, which is more than that, so it gives off no light. Of that relaxation, 0.14 eV is the correction for the cell's size, mostly for the ions' polarisation beyond it. The motion and its forces are only those within the cell. By the forces that set off that motion, the phonons' mean energy is 14 meV, and so the Huang–Rhys factor is 188. The two states' parabolas cross 0.03 eV up, which is the classical barrier to capture without light. Any error in HSE06's gap passes into these energies. This capture is at the level (0/−1), 1.61 eV above the valence-band top and 2.14 eV below the conduction-band bottom. That isn't among the levels above, since the state at a charge of −1 misses being stable by 0.39 eV where it comes nearest. In that state, with one unpaired electron and 72% of the atoms' spin on two O and one Bi, it has 6 O at 2.18 to 2.36 Å, where Ta had 6 O at 1.87 to 2.09 Å.", "The 4f electrons of Gd are held in the core, so any band edge, level or trapping that they would bring is left out. No run was made at a positive charge, since the search stops where PBEsol shows no level of the defect's own for more holes, so such a state isn't ruled out.", "In such a compound of Bi and Ta, HSE06's gap may be too wide as well as too narrow, and the levels' depths err with it.", "This Gd has no valence electron left to give once the defect's charge is −2, so at 0 the further holes are on the host's atoms.", "Only the nearest neighbours are listed, so longer bonds may be left out."], "on DD-RSH-CAM": ["Our DFT code then relaxed the perfect cell and four of the defect's structures in DD-RSH-CAM, on the same lattice. The perfect cell's atoms moved by up to 0.13 Å, which gained 1.06 eV, and the defect's structures were given the same moves beforehand. The valence-band top and the gap of 4.43 eV are DD-RSH-CAM's by our DFT code for the crystal's own cell, whose atoms were relaxed likewise, but on a k-mesh and with its symmetry kept. That narrowed the gap by 0.03 eV. DD-RSH-CAM's share of exact exchange falls from 100% at short range to 19% at long range, which is the inverse of the crystal's electronic permittivity, and is half way between at 0.3 Å. Where a band edge is made of d levels whose shell isn't full, DD-RSH-CAM's gap can be far too wide: by 1 to 3 eV in the monoxides from MnO to NiO (Liu et al., 2020, J. Phys.: Condens. Matter 32, 015502). In our tests it is 0.7 eV too wide in TiO₂, whose shell is empty, and in LiCoO₂, whose cobalt has no moment, it is 6.5 eV where HSE06 gives 4.2.", "At each structure's end our DFT code searched for a lower electronic state, with the net spin free. The atoms were held in that search, so it can miss a state that is lower only once they have moved. For the states that count it found none more than 0.03 eV lower.", "With r²SCAN, VASP also relaxed the states that are stable or nearly so in a larger supercell, of 252 atoms whose images lie 15.1 Å apart, and corrected them likewise. That changed their energies by −0.05 eV at 0, −0.07 eV at −1 and +0.02 eV at −2. DD-RSH-CAM wasn't run in that cell, and its energies at those charges are given the same changes. Any other charge takes the change of the nearest one that was repeated without a trapped carrier. Where its own hole is spread and not trapped, that state takes the change of the one without it.", "Its levels in DD-RSH-CAM aren't settled, since not every run finished soundly.", "Counting from the valence-band top, the study from r²SCAN's energies, in HSE06's gap of 3.8 eV, has (0/−2) at 1.13 eV. That puts (0/−2) 2.63 eV below HSE06's conduction-band bottom.", "These further numbers aren't settled. By DD-RSH-CAM's own states, at 0, −1 and −2, the metastable (−1/−2) lies 1.30 eV above the valence-band top, and (0/−2) lies 1.69 eV above the valence-band top."]}, "run_times": ["HSE06 single point, with a search for lower states, in our DFT code, 2 runs (112 atoms): 852 to 1,203 s each on 8 vCPUs (AMD EPYC).", "HSE06 relaxation, with a search for lower states, in our DFT code, 5 runs (112 atoms): 1,200 to 3,610 s each on 8 vCPUs (AMD EPYC, Intel Xeon).", "HSE06 band edges of the host in our DFT code (28 atoms): 61 s on 16 vCPUs (AMD EPYC).", "HSE06 relaxation of the host's own cell in our DFT code (28 atoms): 318 s on 8 vCPUs (AMD EPYC).", "HSE06 band edges of the host in our DFT code (28 atoms): 111 s on 8 vCPUs (AMD EPYC).", "DD-RSH-CAM single point, with a search for lower states, in our DFT code (112 atoms): 1,713 s on 8 vCPUs (AMD EPYC).", "DD-RSH-CAM relaxation, with a search for lower states, in our DFT code, 4 runs (112 atoms): 2,359 to 9,678 s each on 8 vCPUs (AMD EPYC, Intel Xeon).", "DD-RSH-CAM band edges of the host in our DFT code (28 atoms): 129 s on 16 vCPUs (AMD EPYC).", "DD-RSH-CAM relaxation of the host's own cell in our DFT code (28 atoms): 524 s on 8 vCPUs (AMD EPYC).", "DD-RSH-CAM band edges of the host in our DFT code (28 atoms): 783 s on 8 vCPUs (Intel Xeon).", "DD-RSH-CAM relaxation, with a search for lower states, in our DFT code, which ended unfinished: 21,605 s on 8 vCPUs (Intel Xeon).", "HSE06 single point of a reference in our DFT code, 2 runs (1 to 2 atoms): 27 s each on 8 vCPUs (AMD EPYC).", "r²SCAN single point, with a search for lower states, in our DFT code, 3 runs (112 atoms): 115 to 256 s each on 8 vCPUs (AMD EPYC, Intel Xeon).", "r²SCAN single point of a reference in our DFT code, 2 runs (1 to 2 atoms): 4 to 6 s each on 8 vCPUs (AMD EPYC)."]}